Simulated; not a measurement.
{"formula": "Bi2S6O21", "space_group": "P-1", "property": "refractive index and optical absorption", "method": {"name": "r²SCAN with spin–orbit coupling, by independent particles, with the shift that would give HSE06's gap without the coupling, and without excitons, local fields or phonons", "program": "dft", "known_error": "In our tests it missed 15 measured gaps of compounds of Tl, Pb or Bi by 0.4 eV on average, mostly too low, and eight refractive indices were 4% too high."}, "notes": ["Each transition is smeared by 0.1 eV, which limits how well an onset is placed.", "The remaining notes are on the crystal's structure and ground state.", "A crystal with this formula and space group has been made, but this one began from another, predicted structure, and needn't have the same arrangement of atoms.", "Without spin–orbit coupling, a wide gap in r²SCAN+rVV10 of an oxide of Bi is typically within about 10% of the measured edge of absorption.", "With spin–orbit coupling a gap in r²SCAN+rVV10 is usually too narrow, so it needn't be nearer the real one than the gap without."], "caution": "The crystal's structure or ground state is in some doubt; see the notes after the results.", "structure": {"cell": {"a": 6.54, "b": 10.185, "c": 11.474, "alpha": 91.13, "beta": 97.35, "gamma": 94.39}, "sites": [["Bi", "2i", 0.0906, 0.0944, 0.2668], ["Bi", "2i", 0.3416, 0.4136, 0.7239], ["S", "2i", 0.0838, 0.8098, 0.4493], ["S", "2i", 0.1296, 0.446, 0.2349], ["S", "2i", 0.1658, 0.1698, 0.9296], ["S", "2i", 0.2218, 0.6736, 0.9089], ["S", "2i", 0.4247, 0.0672, 0.7746], ["S", "2i", 0.4673, 0.702, 0.5419], ["O", "2i", 0.0169, 0.5118, 0.6894], ["O", "2i", -0.0118, 0.0975, 0.8615], ["O", "2i", 0.0052, 0.4216, 0.1068], ["O", "2i", 0.029, 0.7978, 0.5672], ["O", "2i", 0.0706, 0.2474, 0.6423], ["O", "2i", 0.166, 0.9414, 0.4234], ["O", "2i", 0.1878, 0.7776, 0.8245], ["O", "2i", 0.1698, 0.165, 0.0545], ["O", "2i", 0.2127, 0.3225, 0.2698], ["O", "2i", 0.2107, 0.302, 0.8885], ["O", "2i", 0.2477, 0.7121, 0.0296], ["O", "2i", 0.2681, 0.7153, 0.4406], ["O", "2i", 0.2396, 0.0076, 0.7032], ["O", "2i", 0.2905, 0.5474, 0.2191], ["O", "2i", 0.3686, 0.5831, 0.8756], ["O", "2i", 0.381, 0.6272, 0.6325], ["O", "2i", 0.4115, 0.0191, 0.2044], ["O", "2i", 0.364, 0.0869, 0.9072], ["O", "2i", 0.4058, 0.3741, 0.5253], ["O", "2i", 0.4472, 0.1668, 0.4233], ["O", "2i", 0.5107, 0.803, 0.2637]], "relaxed_in": "r²SCAN+rVV10", "starting_structure": "a calculated one from the Alexandria database"}, "values": {"refractive_index_at_long_wavelengths": 1.78, "electronic_permittivity": 3.16, "refractive_index_at_589_nm": 1.81, "refractive_index_at_589_nm_by_polarisation": {"at 44° from c": 1.79, "at 37° from a": 1.8, "nearly perpendicular to the ac plane": 1.83}, "birefringence_at_long_wavelengths": 0.034, "birefringence_at_589_nm": 0.037, "abbe_number": 38, "onset_of_direct_absorption_at_1_per_μm_eV": 4.94, "onset_above_band_gap_eV": 0.05, "onset_of_direct_absorption_at_10_per_μm_eV": 5.09, "direct_absorption_at_589_nm_per_μm": 0, "efficiency_of_an_ideal_solar_cell_0.5_μm_thick_by_direct_absorption_percent": 0.0}, "ground_state": {"method": "r²SCAN+rVV10", "program": "dft", "energy_above_hull_meV_per_atom": 0, "magnetic_order": "none"}, "notes_on_the_results": {"notes": ["Every transition is moved up by 1.04 eV, which without the coupling would make the least direct gap 6.06 eV, as in HSE06. The coupling narrows r²SCAN's least direct gap by 1.12 eV, to 3.90 eV, which the shift makes 4.94 eV. It narrows r²SCAN's band gap by 1.13 eV, and the same change turns the 6.02 eV in HSE06 into 4.89 eV.", "All polarisations reach 1 per μm together, at 4.94 eV.", "Up to 12 eV, the mean ε₂, smoothed, has peaks of 2.0 at 5.4 eV, 2.4 at 7.9 eV, 2.6 at 9.9 eV and 3.4 at 11.3 eV.", "Without the coupling, by the same functional and shift, absorption would reach 1 per μm at 6.07 eV, which is 0.05 eV above its band gap of 6.02 eV; the spread between polarisations would be 0.08 eV; the index at 589 nm would be 1.77; the Abbe number would be 48.2; a film's efficiency would be 0.0%.", "The remaining notes are on the crystal's structure and ground state.", "The crystal's relaxation moved far from the starting structure.", "The crystal's strongest bonds, judged by their lengths, formed layers before its relaxation, and now form a three-dimensional network.", "The ground state's band edges weren't searched for again with spin–orbit coupling, so its gap with that may be too wide."]}, "run_times": {"this_property": ["r²SCAN single point, 2 runs (58 atoms): 14 s (16 k-points) and 39 s (60 k-points) on 16 vCPUs (AMD EPYC).", "r²SCAN single point with band energies, 2 runs (58 atoms, 16 k-points): 20 s (bands at 14 k-points) and 51 s (bands at 63 k-points) on 16 vCPUs (AMD EPYC).", "HSE06 single point with band energies (58 atoms, 8 k-points, bands at 4 k-points): 66 s on 32 vCPUs (AMD EPYC).", "r²SCAN+SOC single point with band energies (58 atoms, 16 k-points, with a search for the band edges over many further k-points): 71 s on 16 vCPUs (AMD EPYC).", "r²SCAN+SOC single point with independent-particle optics (58 atoms, 12 k-points, 96-point k-mesh for the optics, 330 empty bands): 78 min on 32 vCPUs (AMD EPYC).", "r²SCAN single point with independent-particle optics, 2 runs (58 atoms, 165 empty bands): 6.2 min (12 k-points, 96-point k-mesh for the optics) and 23 min (24 k-points) on 16 vCPUs (AMD EPYC).", "Together these used 51 vCPU-hours."]}}